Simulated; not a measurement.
{"formula": "Bi10Mo3O24", "space_group": "C2", "property": "electronic permittivity and Born charges", "method": {"name": "HSE06 perturbation theory, with the ions held, on the structure from r²SCAN", "program": "dft", "known_error": "In our tests of HSE06 on 19 crystals without moments, the electronic permittivity was typically 2% from the measured one, and at worst 35% too low."}, "notes": ["Those differ slightly, which adds to the error of any difference between the runs, and can by itself fail a check.", "The indices and the reflectance, at normal incidence, hold well below the gap and above the vibrations, and the polarisability is by Clausius and Mossotti's relation. A single permittivity is a mean over directions, and the single index and the reflectance follow from the mean electronic permittivity. The principal indices are listed lowest first, and the birefringence is their spread.", "Tensors have x along a and y in the plane of a and b, and a Born tensor is that of the atom at its site's listed position, with a row for each direction of the field. An element's sites are numbered in the structure's order.", "The structure's stability wasn't tested in HSE06.", "The values leave out spin–orbit coupling.", "The remaining notes are on the crystal's structure and ground state.", "With spin–orbit coupling a gap in r²SCAN is usually too narrow, so it needn't be nearer the real one than the gap without."], "caution": "Some of these results are doubtful; see the notes after them.", "structure": {"cell": {"a": 23.734, "b": 5.658, "c": 8.729, "beta": 95.89}, "sites": [["Bi", "4c", 0.0367, 0.0003, 0.324], ["Bi", "4c", 0.0759, 0.5, 0.5907], ["Bi", "4c", 0.1483, 0.4789, 0.2475], ["Bi", "4c", 0.1929, 0.9182, 0.5458], ["Bi", "4c", 0.2397, 0.4764, 0.8126], ["Mo", "2a", 0, 0.5169, 0], ["Mo", "4c", 0.1265, 0.9575, 0.9251], ["O", "2b", 0, 0.2047, 0.5], ["O", "2b", 0, 0.7186, 0.5], ["O", "4c", 0.0102, 0.3472, 0.8353], ["O", "4c", 0.06, 0.6987, 0.0512], ["O", "4c", 0.0757, 0.892, 0.7666], ["O", "4c", 0.1029, 0.2669, 0.405], ["O", "4c", 0.1086, 0.1364, 0.0813], ["O", "4c", 0.1084, 0.7557, 0.4247], ["O", "4c", 0.171, 0.7153, 0.9892], ["O", "4c", 0.1757, 0.1386, 0.8372], ["O", "4c", 0.1757, 0.5725, 0.6438], ["O", "4c", 0.222, 0.7493, 0.3478], ["O", "4c", 0.2231, 0.2642, 0.313]], "relaxed_in": "r²SCAN", "starting_structure": "a calculated one from the Materials Project"}, "values": {"electronic_permittivity": 4.87, "refractive_index": 2.21, "principal_refractive_indices": [2.184, 2.201, 2.234], "birefringence": 0.051, "reflectance_below_the_gap": 0.142, "electronic_polarisability_Å3_per_formula_unit": 78.4, "electronic_permittivity_tensor": [[4.99, 0, 0.01], [0, 4.85, 0], [0.01, 0, 4.77]], "born_charges_e": [{"site": "Bi1", "mean": 4.76, "tensor": [[4.99, -0.04, -0.12], [-0.52, 5.12, -0.15], [0.15, -0.51, 4.17]]}, {"site": "Bi2", "mean": 4.52, "tensor": [[5.56, 0.44, 0.06], [-0.05, 4.14, 0.62], [-0.31, 0.6, 3.87]]}, {"site": "Bi3", "mean": 4.66, "tensor": [[4.78, -0.24, -0.01], [0.12, 5.04, 0.08], [0.22, 0.22, 4.16]]}, {"site": "Bi4", "mean": 4.04, "tensor": [[4.13, 0.12, 0.39], [0.21, 3.79, -0.15], [0.3, 0.01, 4.19]]}, {"site": "Bi5", "mean": 4.18, "tensor": [[4.27, -0.05, -0.66], [-0.32, 4.53, 0.01], [-0.42, -0.49, 3.74]]}, {"site": "Mo1", "mean": 4.79, "tensor": [[4.92, 0, 0.39], [0, 4.31, 0], [0.46, 0, 5.14]]}, {"site": "Mo2", "mean": 5.37, "tensor": [[5.32, 0.63, -0.18], [0.49, 5.04, -0.13], [-0.38, -0.19, 5.76]]}, {"site": "O1", "mean": -2.86, "tensor": [[-3.01, 0, 0.81], [0, -3.0, 0], [0.78, 0, -2.59]]}, {"site": "O2", "mean": -2.91, "tensor": [[-3.79, 0, -0.26], [0, -2.93, 0], [0.03, 0, -2.01]]}, {"site": "O3", "mean": -2.15, "tensor": [[-1.16, -0.05, 0.45], [-0.04, -2.03, -1.35], [0.5, -1.67, -3.26]]}, {"site": "O4", "mean": -2.18, "tensor": [[-3.11, -1.4, -0.57], [-1.21, -2.02, -0.25], [-0.66, -0.43, -1.39]]}, {"site": "O5", "mean": -2.3, "tensor": [[-2.52, -0.4, -1.44], [-0.39, -1.41, -0.75], [-1.46, -0.84, -2.96]]}, {"site": "O6", "mean": -2.7, "tensor": [[-2.61, -0.97, 0.68], [-0.56, -3.06, -0.59], [0.75, -0.2, -2.44]]}, {"site": "O7", "mean": -2.37, "tensor": [[-1.36, 0.17, 0.73], [0.18, -2.45, -1.64], [0.75, -1.99, -3.31]]}, {"site": "O8", "mean": -2.84, "tensor": [[-3.36, 0.1, -0.18], [0.73, -2.8, 0.2], [-0.24, 0.14, -2.36]]}, {"site": "O9", "mean": -2.28, "tensor": [[-2.21, 0.88, -0.12], [1.17, -2.71, 0.77], [-0.32, 0.83, -1.91]]}, {"site": "O10", "mean": -2.42, "tensor": [[-2.65, -1.63, 0.95], [-1.69, -2.62, 0.62], [1.41, 1.14, -1.99]]}, {"site": "O11", "mean": -2.52, "tensor": [[-3.23, -0.28, -0.89], [0.01, -2.27, 0.75], [-0.83, 0.82, -2.06]]}, {"site": "O12", "mean": -2.62, "tensor": [[-2.49, -0.41, 0.84], [-0.77, -2.69, 0.34], [0.42, -0.44, -2.69]]}, {"site": "O13", "mean": -2.66, "tensor": [[-3.42, 1.06, -0.38], [1.01, -2.8, -0.25], [-0.51, -0.23, -1.77]]}]}, "ground_state": {"method": "r²SCAN", "program": "dft", "energy_above_hull_meV_per_atom": 0, "magnetic_order": "none"}, "notes_on_the_results": {"notes": ["The field's k-mesh was a little too coarse. So HSE06's response is corrected by two thirds of the change that r²SCAN shows from that mesh to a converged one, since HSE06's electronic permittivity changed by about that share in our tests. Uncorrected, the mean electronic permittivity is 4.81.", "The remaining notes are on the crystal's structure and ground state.", "The ground state's band edges weren't searched for again with spin–orbit coupling, so its gap with that may be too wide.", "Without spin–orbit coupling, a wide gap in r²SCAN of an oxide of Bi is typically within about 10% of the measured edge of absorption."]}, "run_times": {"this_property": ["HSE06 single point (37 atoms, 6 k-points): 24 s on 16 vCPUs (AMD EPYC).", "HSE06 DFPT permittivity and Born charges with their ground state (37 atoms, 6 k-points): 16 min on 32 vCPUs (AMD EPYC).", "r²SCAN DFPT permittivity and Born charges with their ground state (37 atoms, 6 k-points): 2.4 min on 16 vCPUs (AMD EPYC).", "r²SCAN DFPT permittivity and Born charges with their ground state (37 atoms, 25 k-points, 25-point k-mesh for the density and further k-points of its own for the field's response): 54 s on 16 vCPUs (AMD EPYC).", "Together these used 9.5 vCPU-hours."]}}